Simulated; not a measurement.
{"formula": "Cd2SnSiAs4", "space_group": "I-4", "property": "point defect", "of": {"defect": "Sb on Sn's site"}, "method": {"name": "HSE06 supercell at one k-point, with the atoms held where r²SCAN+rVV10 left them after a search in PBEsol, and corrected for its size", "program": "VASP 6.6.1, with our DFT code for the band gap and the permittivities, and pydefect 0.10.1 for the correction", "known_error": "Twenty donors' levels were 0.13 eV from measured ones on average, but the eight deeper than 0.1 eV were 0.3 off and the worst 1.2."}, "notes": ["Charges from +1 to −1 were calculated, in a supercell of 48 atoms whose images lie 11.1 Å apart. There, at one mean-value k-point, away from Γ, VASP relaxed eight defect structures with PBEsol, and then, with r²SCAN+rVV10, the best at each charge that the defect held. A relaxation stops, often at its first step in the second functional, once it is predicted to gain under 4 meV more in the first or 8 meV in the second, and that gain is counted. One that runs out of steps may have up to 50 meV left. The size correction (after Kumagai and Oba) uses a static permittivity of 15.1 to 15.3 by axis.", "Only the nearest neighbours are listed, so longer bonds may be left out.", "A shallow level's depth isn't the hybrid's own, since the model takes its mass and permittivity from the study in r²SCAN."], "caution": "The crystal's structure or ground state is in some doubt; see the notes after the results.", "structure": {"cell": {"a": 6, "c": 11.447}, "sites": [["Cd", "2a", 0, 0, 0], ["Cd", "2c", 0, 0.5, 0.25], ["Sn", "2b", 0, 0, 0.5], ["Si", "2d", 0, 0.5, 0.75], ["As", "8g", 0.2279, 0.2697, 0.6333]], "relaxed_in": "r²SCAN+rVV10", "starting_structure": "a calculated one, made by putting other elements into a structure from the Materials Project or the Crystallography Open Database and relaxing it with the learned potential PET-OMat"}, "values": {"host_band_gap_eV": 0.91, "stable_charges": [1, 0], "transition_levels": [{"charges": "+1/0", "above_valence_band_eV": 0.91, "below_conduction_band_eV": 0.0, "kind": "shallow donor"}]}, "ground_state": {"method": "r²SCAN+rVV10", "program": "our DFT code", "energy_above_hull_meV_per_atom": 2, "magnetic_order": "none"}, "notes_on_the_results": {"notes": ["VASP then ran HSE06 on three of the defect's structures and on the perfect cell, with the atoms held. Those are the states that were stable in r²SCAN or might become so, and the hybrid hasn't tested any other charge. The valence-band top is the perfect cell's highest level, moved by r²SCAN's step from its k-point to the true top, and the gap of 0.9 eV is HSE06's by our DFT code. These values leave out spin–orbit coupling, which narrows the ground state's gap by 0.07 eV.", "As the Fermi level rises through the gap, the defect's charge goes from +1 to 0. (+1/0) is shallow: no deeper state of its electron was found, and a hydrogen-like model with a calculated band mass of 0.073 free-electron masses binds it by under 0.01 eV. No negative state was found to be stable in the gap (though the crossing (+1/−1) lies only 0.42 eV inside the conduction band).", "Counting from the valence-band top, the study from r²SCAN+rVV10's energies, in the same gap, has (+1/0) shallow, under 0.01 eV from the conduction-band bottom by a hydrogen-like model.", "At a charge of +1, it has 4 As at 2.63 Å, where Sn had 4 As at 2.61 Å.", "The remaining notes are on the crystal's structure and ground state.", "At its size, the gap in r²SCAN+rVV10 is typically 20 to 40% too narrow, by our tests, and can be under half the real one."]}, "run_times": {"this_property": ["Our DFT code, r²SCAN single point, 2 runs (8 atoms): 10 s (4×4×4 k-mesh) and 17 s (200 k-points) on 4 vCPUs (AMD EPYC).", "Our DFT code, r²SCAN single point with band energies, 3 runs (8 atoms, 5×5×5 k-mesh): from 9 s (bands at 4 k-points) to 34 s (bands at 97 k-points) on 4 vCPUs (AMD EPYC), summing to 54 s.", "Our DFT code, HSE06 single point with band energies (8 atoms, 75 k-points, bands at 3 k-points): 76 s on 16 vCPUs (AMD EPYC).", "Our DFT code, r²SCAN DFPT Γ-point phonons, permittivity and Born charges with their ground state (8 atoms, 200 k-points, further k-points of its own for the field's response): 2.5 min on 16 vCPUs (AMD EPYC).", "pydefect, finite-size charge corrections, 10 runs: 2 to 3 s each on 4 vCPUs, summing to 22 s.", "Its runs, timed or not, include those on the perfect crystal, and the semilocal search for the defect's structures."]}}